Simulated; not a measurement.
{"formula": "Ba2MgAu3Zn4", "space_group": "P-4m2", "property": "plasma frequency and Fermi velocity", "method": {"name": "r²SCAN", "program": "The DFT code and BoltzTraP2 26.3.1", "known_error": "In our tests on 28 metals, its plasma frequencies missed the measured ones by 13% in the median and were mostly too high, most of all in the magnets Fe and FeSn, at 1.7 and 2.6 times the measured."}, "notes": ["BoltzTraP2 interpolated the bands from 594 irreducible k-points. The sums over the Fermi surface are at 300 K, without spin–orbit coupling. The plasma frequency is Drude's, unscreened. All electrons are taken to have one mean free path λ, which isn't calculated. Correlations that make electrons heavier are left out."], "values": {"plasma_frequency_eV": 4.63, "rms_fermi_velocity_1e5_m_per_s": 6.5, "resistivity_times_mean_free_path_1e-16_ohm_m2": 15.8, "lowest_plasma_frequency_eV": 3.35, "highest_plasma_frequency_eV": 5.16, "resistivity_times_mean_free_path_along_best_axis_1e-16_ohm_m2": 13.0, "resistivity_times_mean_free_path_along_worst_axis_1e-16_ohm_m2": 28.3}, "structure": {"cell": {"a": 4.445, "c": 11.657}, "sites": [["Ba", "2g", 0, 0.5, 0.2599], ["Mg", "1a", 0, 0, 0], ["Au", "1b", 0.5, 0.5, 0], ["Au", "2g", 0, 0.5, 0.625], ["Zn", "1c", 0.5, 0.5, 0.5], ["Zn", "1d", 0, 0, 0.5], ["Zn", "2g", 0, 0.5, 0.862]], "relaxed_in": "r²SCAN", "starting_structure": "a calculated one from the Alexandria database"}, "ground_state": {"method": "r²SCAN", "program": "dft", "energy_above_hull_meV_per_atom": 70, "magnetic_order": "none"}, "notes_on_the_results": {"notes": ["The plasma frequency is 5.16 eV in the ab plane and 3.35 along c, with a root mean square of 4.63. On their own k-mesh, these sums have 0.45 states per eV and atom at the Fermi level.", "The resistivity times λ is 13.0 × 10⁻¹⁶ Ω m² in the ab plane and 28.3 along c, with a harmonic mean of 15.8."]}, "run_times": {"this_property": ["r²SCAN single point with band energies (10 atoms, 196 k-points, bands at 45 k-points): 32 s on 4 vCPUs (AMD EPYC).", "r²SCAN single point with band energies, 6 runs (10 atoms, 196 k-points): from 16 s (bands at 105 k-points) to 42 s (bands at 320 k-points) on 16 vCPUs (AMD EPYC), summing to 3.0 min.", "BoltzTraP2, band interpolation and Boltzmann transport, 4 runs (10 atoms, 10 bands): from 6 s (234 irreducible k-points) to 10 s (594 irreducible k-points) on 4 vCPUs (AMD EPYC), summing to 30 s.", "Together these used 53 vCPU-minutes."]}}